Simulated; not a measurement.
{"formula": "FeNi", "space_group": "P4/mmm", "property": "surface energy and work function", "of": {"face": "(1 0 1)", "termination": "FeNi, with FeNi at 2.05 Å beneath it as cut"}, "method": {"name": "r²SCAN on a slab", "program": "dft", "known_error": "In our r²SCAN tests on four faces of Fe and Ni, work functions were 0.25 to 1.0 eV too low, and Fe's mean surface energy matched measurement; other magnets' are untested."}, "notes": ["The slab was started in the crystal's magnetic order, and no other was tried at the face.", "The surface stress is rough: in our test on one face of a metal, it went from 0.8 to 1.9 N/m with the mesh and the thickness.", "The moments are sizes, for each element's outermost atoms, however deep those lie. Each is within a sphere whose radius is about 0.4 of its atom's shortest bond, so a change in that bond at the face changes the value by that alone.", "The cut breaks 36.7 Fe–Ni (2.51 Å), 9.2 Fe–Fe (2.51 Å) and 9.2 Ni–Ni (2.51 Å) bonds per nm², for the two new faces together.", "The slab is bare and stoichiometric. A learned potential (PET-OMat) chose its cut and starting positions, from which r²SCAN relaxed it. A reconstruction may have been missed, and no other thickness was tried.", "The remaining notes are on the crystal's structure and ground state.", "r²SCAN can give a metal moments that are too large, or that the real one lacks, and can choose the wrong order."], "values": {"surface_energy_J_per_m2": 2.34, "work_function_eV": 4.9, "tensile_surface_stress_averaged_over_directions_N_per_m": 2.1, "outer_atoms_move_out_from_slab_middle_A": {"Fe": 0.01, "Ni": -0.06}, "moment_within_spheres_of_topmost_atoms_μB": {"Fe": 3.12, "Ni": 0.81}, "their_moment_within_spheres_in_the_crystal_μB": {"Fe": 2.95, "Ni": 0.76}}, "structure": {"cell": {"a": 2.513, "c": 3.533}, "sites": [["Fe", "1a", 0, 0, 0], ["Ni", "1d", 0.5, 0.5, 0.5]], "relaxed_in": "r²SCAN", "starting_structure": "a measured one from the Crystallography Open Database", "slab": {"atoms": 14, "thickness_A": 14.3, "surface_cell": {"a": 2.51, "b": 4.34, "gamma": 90.0}}}, "ground_state": {"method": "r²SCAN", "program": "dft", "energy_above_hull_meV_per_atom": 0, "magnetic_order": "ferromagnetic"}, "run_times": {"this_property": ["The learned potential PET-OMat, first guess at the structure, which DFT may not use (2 atoms): 11 s on 4 vCPUs (Intel Xeon).", "The learned potential PET-OMat, screening and relaxations of candidate slabs, 3 runs (at most 96 atoms): from 12 s (1 face) to 36 s (12 faces) on 16 vCPUs, summing to 73 s.", "r²SCAN relaxation in a fixed cell, 4 runs (spin-polarised, cell with vacuum): from 59 s (8 atoms, 225 k-points, 4 steps) to 7.6 min (24 atoms, 90 k-points, 4 steps) on 16 vCPUs, summing to 12 min.", "r²SCAN single point, 3 runs (spin-polarised, cell with vacuum): from 64 s (12 atoms, 352 k-points) to 7.7 min (24 atoms, 176 k-points) on 16 vCPUs (AMD EPYC), summing to 11 min.", "r²SCAN single point, 5 runs (spin-polarised): from 33 s (2 atoms, 9,196 k-points) to 2.9 min (8 atoms, 484 k-points, cell with vacuum) on 4 vCPUs (AMD EPYC), summing to 7.9 min.", "Together these used 6.9 vCPU-hours.", "These runs were for 4 cuts of its faces together."]}}